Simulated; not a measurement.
{"formula": "SrAgInF6", "space_group": "P4_2nm", "property": "electronic permittivity and Born charges", "method": {"name": "HSE06 perturbation theory, with the ions held, on the structure from r²SCAN", "program": "dft", "known_error": "In our tests of HSE06 on 19 crystals without moments, the electronic permittivity was typically 2% from the measured one, and at worst 35% too low."}, "notes": ["The indices and the reflectance, at normal incidence, hold well below the gap and above the vibrations, and the polarisability is by Clausius and Mossotti's relation. A single permittivity is a mean over directions, and the single index and the reflectance follow from the mean electronic permittivity. The principal indices are listed lowest first, and the birefringence is their spread.", "Tensors have x along a and y in the plane of a and b, and a Born tensor is that of the atom at its site's listed position, with a row for each direction of the field. An element's sites are numbered in the structure's order.", "The structure's stability wasn't tested in HSE06.", "The remaining notes are on the crystal's structure and ground state.", "r²SCAN puts Cu's and Ag's filled d levels too high, so such a compound's gap is typically 1 to 2 eV too narrow, and can close."], "values": {"electronic_permittivity": 2.15, "refractive_index": 1.47, "principal_refractive_indices": [1.457, 1.457, 1.485], "birefringence": 0.028, "reflectance_below_the_gap": 0.036, "electronic_polarisability_Å3_per_formula_unit": 10.1, "electronic_permittivity_tensor": [[2.12, 0, 0], [0, 2.12, 0], [0, 0, 2.21]], "born_charges_e": [{"site": "Ag", "mean": 1.32, "tensor": [[1.28, -0.14, 0], [-0.14, 1.28, 0], [0, 0, 1.4]]}, {"site": "Sr", "mean": 2.46, "tensor": [[2.37, -0.14, 0], [-0.14, 2.37, 0], [0, 0, 2.63]]}, {"site": "In", "mean": 3.14, "tensor": [[3.07, -0.15, 0], [-0.15, 3.07, 0], [0, 0, 3.27]]}, {"site": "F1", "mean": -1.15, "tensor": [[-1.07, -0.36, 0.14], [-0.36, -1.07, 0.14], [0.09, 0.09, -1.31]]}, {"site": "F2", "mean": -1.16, "tensor": [[-1.1, -0.37, -0.12], [-0.37, -1.1, -0.12], [-0.13, -0.13, -1.28]]}, {"site": "F3", "mean": -1.15, "tensor": [[-1.19, -0.49, 0.04], [-0.49, -1.19, 0.04], [0.03, 0.03, -1.06]]}]}, "structure": {"cell": {"a": 5.316, "c": 10.843}, "sites": [["Ag", "2a", 0, 0, 0], ["Sr", "2a", 0, 0, 0.3296], ["In", "2a", 0, 0, 0.6644], ["F", "4c", 0.1816, 0.1816, 0.518], ["F", "4c", 0.1846, 0.1846, 0.8078], ["F", "4c", 0.2235, 0.2235, 0.1696]], "relaxed_in": "r²SCAN", "starting_structure": "a calculated one from the Alexandria database"}, "ground_state": {"method": "r²SCAN", "program": "dft", "energy_above_hull_meV_per_atom": 66, "magnetic_order": "none"}, "run_times": {"this_property": ["HSE06 single point (18 atoms, 16 k-points): 19 s on 16 vCPUs (AMD EPYC).", "HSE06 DFPT permittivity and Born charges with their ground state (18 atoms, 16 k-points, further k-points of its own for the field's response): 68 s on 16 vCPUs (AMD EPYC).", "Together these used 23 vCPU-minutes."]}}